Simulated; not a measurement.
{"material": "amorphous Al₀.₉Hf₀.₁O₁.₅₅ on monolayer MoTe₂", "family": "amorphous insulators on monolayer channels", "design": {"channel": "MoTe2", "host": "Al", "guest": "Hf", "share": 0.1, "nitrogen": 0}, "what": "one cell of amorphous Al₀.₉Hf₀.₁O₁.₅₅", "formula": "Al42Hf5O73", "method": "Quenched from the melt with the learned potential PET-MAD, which also gave the vibrations, and relaxed with its cell in r²SCAN (our DFT code). The gap with vibrations is from one snapshot, so its difference from the gap at rest is noisy. A gap is at Γ. It passes over one filled level for every 20 anions, and up to as many empty ones that are spread over fewer than ten atoms. Our DFT code is version 0.2.0, and VASP is version 6.6.1, in our patched build r10. PET-MAD gives forces in two ways, as the gradient of its energy and by a quicker direct prediction, which needn't agree with it. This cell was quenched with the gradient, and the glasses in the method's own check against measurements with the direct forces. The optical permittivity is from r²SCAN in VASP.", "check_against_measurements": {"summary": "This method failed its check, against 20 barriers for holes by photoemission on MoS₂ and WS₂ of one or more layers. A change of insulator was 1.31 eV off (root mean square), where 0.5 was allowed and predicting no change gives 1.28. The values were 1.0 eV off, and the worst, one each of TiO₂ and ZnO, 2.5 eV. Three changes of channel on silica were 0.95 eV off, against 0.57. Six conduction edges by internal photoemission were from 0.4 eV too low to 1.4 eV too high. These figures are from before hydrogen was tethered to the anions in the melt. The channel's gap, which the barrier for electrons subtracts, is unchecked, as are the density, the permittivity and the bonds.", "properties": {}}, "caveats": ["By our own rule, a cell is partly crystallised if its cations' strongest Bragg peak is over half a perfect crystal's. Glassy ones have 0.15 to 0.4 of it, and some lie between.", "The hybrid's gaps of these glasses can miss those of real films by about 2 eV either way. Silica's is 9.9 eV against a measured 8.9 (Afanas'ev and Stesmans, 2000)."], "quench_ps": 14.1, "partly_crystallised": false, "density_g_cm3": 3.953, "optical_permittivity_zz": 2.939, "gap_ev": {"r2scan": 4.507, "hse06": 5.562, "dielectric_dependent_pbe0": 7.213, "dielectric_dependent_pbe0_with_vibrations": 6.941}, "cations": {"Al": {"anions_around": 4.667, "median_bond_angstrom": 1.816}, "Hf": {"anions_around": 6.8, "median_bond_angstrom": 2.123}}, "largest_force_left_ev_angstrom": 0.024, "structure_from_learned_potential": {"lattice_angstrom": [[11.023, 0.0, 0.0], [0.0, 11.023, 0.0], [0.0, 0.0, 11.023]], "sites_fractional": [["Al", 0.1791, 0.1854, 0.4371], ["O", 0.1151, 0.1268, 0.7983], ["Al", 0.6306, 0.4729, 0.7139], ["O", 0.6713, 0.2601, 0.3055], ["O", 0.3966, 0.7219, 0.5684], ["O", 0.0479, 0.0245, 0.0161], ["O", 0.0446, 0.3262, 0.0748], ["Al", 0.6836, 0.7106, 0.292], ["O", 0.5464, 0.7029, 0.3767], ["Al", 0.7987, 0.9013, 0.5139], ["O", 0.4135, 0.7784, 0.8086], ["Hf", 0.3231, 0.0721, 0.2386], ["O", 0.8034, 0.7669, 0.383], ["O", 0.2605, 0.8501, 0.9437], ["Al", 0.1275, 0.5158, 0.7261], ["O", 0.6589, 0.0341, 0.1909], ["O", 0.5101, 0.0398, 0.757], ["O", 0.964, 0.9236, 0.5592], ["O", 0.6813, 0.805, 0.8166], ["O", 0.0912, 0.6742, 0.7942], ["O", 0.921, 0.1655, 0.6429], ["O", 0.7028, 0.179, 0.7616], ["O", 0.9085, 0.9318, 0.1927], ["O", 0.7357, 0.5483, 0.6146], ["O", 0.5602, 0.2006, 0.9393], ["Al", 0.174, 0.0978, 0.9528], ["Al", 0.8867, 0.2657, 0.1029], ["O", 0.0906, 0.3047, 0.5042], ["Al", 0.3977, 0.9433, 0.8426], ["Al", 0.3239, 0.5823, 0.5922], ["Al", 0.2942, 0.4525, 0.8995], ["Hf", 0.6746, 0.9881, 0.8149], ["Al", 0.2977, 0.8505, 0.0945], ["O", 0.3181, 0.0848, 0.887], ["O", 0.3024, 0.9469, 0.7043], ["O", 0.6624, 0.3916, 0.8409], ["Al", 0.4521, 0.0956, 0.5316], ["Al", 0.9475, 0.3091, 0.5782], ["O", 0.9787, 0.4969, 0.396], ["O", 0.5236, 0.659, 0.0098], ["O", 0.2639, 0.7213, 0.1772], ["Al", 0.5472, 0.5499, 0.1128], ["Al", 0.6362, 0.3171, 0.4755], ["O", 0.0501, 0.8392, 0.3495], ["Al", 0.018, 0.0487, 0.6802], ["O", 0.5763, 0.6153, 0.7583], ["O", 0.7877, 0.0262, 0.4165], ["O", 0.1613, 0.8163, 0.5815], ["Al", 0.4562, 0.297, 0.0244], ["O", 0.6791, 0.7887, 0.5728], ["Al", 0.5327, 0.7908, 0.5125], ["O", 0.9248, 0.7908, 0.9884], ["O", 0.4666, 0.9357, 0.5207], ["O", 0.9283, 0.6587, 0.2009], ["Al", 0.2764, 0.708, 0.859], ["Al", 0.0073, 0.385, 0.9278], ["Al", 0.9423, 0.9433, 0.9295], ["Al", 0.0459, 0.0297, 0.1868], ["Al", 0.8851, 0.5609, 0.6503], ["Al", 0.3143, 0.8647, 0.5655], ["O", 0.6965, 0.8038, 0.1581], ["O", 0.6044, 0.45, 0.3856], ["Al", 0.9577, 0.6656, 0.8968], ["Al", 0.4804, 0.5479, 0.3652], ["Al", 0.7211, 0.2614, 0.9117], ["O", 0.4094, 0.3504, 0.8676], ["O", 0.5391, 0.915, 0.9552], ["O", 0.3082, 0.3865, 0.0632], ["O", 0.9765, 0.4383, 0.6839], ["O", 0.7337, 0.2293, 0.0742], ["O", 0.1496, 0.0728, 0.5711], ["O", 0.999, 0.9131, 0.7804], ["O", 0.5538, 0.3705, 0.6217], ["O", 0.3449, 0.1337, 0.4116], ["O", 0.1415, 0.4916, 0.1948], ["O", 0.2112, 0.16, 0.1085], ["O", 0.9533, 0.6837, 0.5769], ["O", 0.8519, 0.4079, 0.1841], ["O", 0.5693, 0.392, 0.1083], ["Al", 0.7063, 0.6958, 0.7025], ["O", 0.4517, 0.1848, 0.1562], ["Hf", 0.9705, 0.6792, 0.3898], ["Al", 0.9749, 0.5094, 0.1528], ["Al", 0.5824, 0.917, 0.1096], ["O", 0.9245, 0.1483, 0.2057], ["O", 0.9736, 0.5348, 0.9862], ["Hf", 0.1569, 0.462, 0.4024], ["Al", 0.8616, 0.7931, 0.1376], ["O", 0.6744, 0.5738, 0.2092], ["O", 0.2692, 0.8959, 0.4057], ["O", 0.4254, 0.9266, 0.166], ["O", 0.1136, 0.0715, 0.3412], ["O", 0.7548, 0.9883, 0.6479], ["O", 0.8514, 0.649, 0.7815], ["O", 0.8041, 0.0142, 0.9348], ["O", 0.2965, 0.5632, 0.7567], ["O", 0.1941, 0.9377, 0.1808], ["Al", 0.1062, 0.943, 0.4623], ["Al", 0.2784, 0.5654, 0.1358], ["O", 0.1444, 0.4097, 0.8482], ["O", 0.5964, 0.1654, 0.5353], ["Al", 0.6944, 0.4113, 0.2419], ["O", 0.2718, 0.5947, 0.9764], ["Al", 0.0319, 0.7976, 0.6661], ["O", 0.4199, 0.5487, 0.2156], ["Al", 0.1868, 0.3198, 0.1524], ["Al", 0.758, 0.1462, 0.6037], ["Al", 0.2549, 0.0974, 0.7186], ["Al", 0.1984, 0.7893, 0.3078], ["O", 0.8832, 0.2914, 0.9273], ["O", 0.7904, 0.301, 0.5319], ["O", 0.3675, 0.1847, 0.645], ["O", 0.1718, 0.5307, 0.5775], ["O", 0.3599, 0.5037, 0.4572], ["Al", 0.809, 0.0437, 0.2621], ["Hf", 0.5161, 0.2348, 0.7579], ["O", 0.1597, 0.6468, 0.374], ["Al", 0.6149, 0.1877, 0.1738], ["Al", 0.5486, 0.7303, 0.8749], ["O", 0.2098, 0.3002, 0.3111]]}, "structure_after_r2scan": {"lattice_angstrom": [[11.004, -0.237, -0.053], [-0.237, 11.314, 0.203], [-0.053, 0.203, 10.783]], "sites_fractional": [["Al", 0.1821, 0.1846, 0.4439], ["O", 0.1139, 0.1295, 0.7982], ["Al", 0.6283, 0.4811, 0.7072], ["O", 0.6594, 0.2629, 0.3117], ["O", 0.3958, 0.7231, 0.5565], ["O", 0.0484, 0.0176, 0.0119], ["O", 0.0426, 0.3322, 0.0938], ["Al", 0.6746, 0.701, 0.2733], ["O", 0.5502, 0.6938, 0.3749], ["Al", 0.7984, 0.9231, 0.5278], ["O", 0.4055, 0.7851, 0.7937], ["Hf", 0.3206, 0.0613, 0.2571], ["O", 0.8175, 0.7344, 0.3309], ["O", 0.261, 0.8434, 0.9374], ["Al", 0.1256, 0.5193, 0.7297], ["O", 0.6569, 0.0331, 0.1837], ["O", 0.51, 0.0492, 0.7449], ["O", 0.9607, 0.9254, 0.5635], ["O", 0.6712, 0.8112, 0.8018], ["O", 0.0904, 0.6739, 0.7999], ["O", 0.92, 0.1693, 0.6463], ["O", 0.704, 0.1838, 0.7771], ["O", 0.9152, 0.9263, 0.1882], ["O", 0.7377, 0.5591, 0.6105], ["O", 0.5515, 0.2069, 0.9402], ["Al", 0.1723, 0.0992, 0.9538], ["Al", 0.8818, 0.2685, 0.1128], ["O", 0.0926, 0.3037, 0.5073], ["Al", 0.3948, 0.9445, 0.836], ["Al", 0.3234, 0.585, 0.5905], ["Al", 0.2959, 0.4506, 0.9033], ["Hf", 0.6699, 0.9916, 0.822], ["Al", 0.2947, 0.8603, 0.0909], ["O", 0.3124, 0.0725, 0.8865], ["O", 0.3194, 0.9693, 0.678], ["O", 0.6669, 0.3985, 0.8359], ["Al", 0.454, 0.079, 0.5677], ["Al", 0.9496, 0.3137, 0.5815], ["O", 0.9896, 0.4879, 0.3735], ["O", 0.5166, 0.6517, 0.9897], ["O", 0.2693, 0.7307, 0.1782], ["Al", 0.5418, 0.546, 0.0982], ["Al", 0.6336, 0.3177, 0.4734], ["O", 0.0521, 0.8322, 0.3607], ["Al", 0.0115, 0.0508, 0.6845], ["O", 0.5717, 0.6207, 0.7383], ["O", 0.7827, 0.008, 0.3985], ["O", 0.1643, 0.8267, 0.5904], ["Al", 0.4521, 0.2943, 0.0261], ["O", 0.6956, 0.794, 0.5565], ["Al", 0.5398, 0.7901, 0.5022], ["O", 0.9175, 0.7826, 0.9975], ["O", 0.4816, 0.9299, 0.5162], ["O", 0.9679, 0.6547, 0.1939], ["Al", 0.2725, 0.7045, 0.8597], ["Al", 0.0085, 0.3891, 0.9401], ["Al", 0.9367, 0.9315, 0.9388], ["Al", 0.0504, 0.0343, 0.1814], ["Al", 0.8838, 0.5639, 0.6607], ["Al", 0.3224, 0.8632, 0.5595], ["O", 0.6847, 0.8075, 0.1502], ["O", 0.6057, 0.4509, 0.3795], ["Al", 0.9563, 0.6633, 0.9101], ["Al", 0.4826, 0.5425, 0.3641], ["Al", 0.7174, 0.2715, 0.9177], ["O", 0.4124, 0.3612, 0.8584], ["O", 0.5312, 0.9221, 0.9488], ["O", 0.3077, 0.3654, 0.0544], ["O", 0.9728, 0.443, 0.6852], ["O", 0.7255, 0.235, 0.0826], ["O", 0.1418, 0.0747, 0.575], ["O", 0.9956, 0.911, 0.7853], ["O", 0.5556, 0.3774, 0.6153], ["O", 0.3457, 0.123, 0.4296], ["O", 0.1591, 0.4871, 0.2004], ["O", 0.1983, 0.1538, 0.1164], ["O", 0.9589, 0.6822, 0.5796], ["O", 0.8469, 0.4062, 0.1884], ["O", 0.5624, 0.3935, 0.1033], ["Al", 0.7119, 0.7023, 0.6957], ["O", 0.4476, 0.1793, 0.1652], ["Hf", 0.9802, 0.6663, 0.3898], ["Al", 0.9842, 0.5007, 0.1722], ["Al", 0.5771, 0.9176, 0.1077], ["O", 0.9231, 0.1404, 0.1985], ["O", 0.9766, 0.5308, 0.9931], ["Hf", 0.1676, 0.4567, 0.4029], ["Al", 0.8712, 0.7793, 0.1624], ["O", 0.673, 0.5714, 0.1899], ["O", 0.2735, 0.9005, 0.4007], ["O", 0.4234, 0.9305, 0.1664], ["O", 0.1189, 0.0688, 0.3422], ["O", 0.7506, 0.0046, 0.6519], ["O", 0.8488, 0.6537, 0.7878], ["O", 0.8022, 0.0029, 0.9413], ["O", 0.2946, 0.5698, 0.7581], ["O", 0.1904, 0.9337, 0.1812], ["Al", 0.1061, 0.9423, 0.4665], ["Al", 0.2783, 0.5832, 0.1434], ["O", 0.1423, 0.4111, 0.8525], ["O", 0.5941, 0.1722, 0.5506], ["Al", 0.6871, 0.4103, 0.2328], ["O", 0.2718, 0.5888, 0.9805], ["Al", 0.0312, 0.7991, 0.6721], ["O", 0.4206, 0.5489, 0.2107], ["Al", 0.1915, 0.3133, 0.1573], ["Al", 0.7538, 0.1631, 0.6212], ["Al", 0.2502, 0.1018, 0.7166], ["Al", 0.1972, 0.792, 0.3072], ["O", 0.8818, 0.2959, 0.9364], ["O", 0.79, 0.3079, 0.5373], ["O", 0.363, 0.1984, 0.6525], ["O", 0.1708, 0.5277, 0.5776], ["O", 0.3619, 0.5024, 0.4614], ["Al", 0.8106, 0.0269, 0.2445], ["Hf", 0.5138, 0.2468, 0.7555], ["O", 0.1684, 0.647, 0.3758], ["Al", 0.6099, 0.1799, 0.1851], ["Al", 0.5393, 0.7265, 0.8529], ["O", 0.2186, 0.2976, 0.3192]]}, "run_times": ["r²SCAN and HSE06 on the channel in our DFT code, 2 runs (3 to 12 atoms): 17 to 235 s each on 16 vCPUs (AMD EPYC, Intel Xeon).", "melt and quench of the film with PET-MAD, 16 runs (175 atoms): 2,437 to 3,177 s each on 4 vCPUs (AMD EPYC).", "relaxation of the sheet on the film with PET-MAD and D3, 16 runs (211 atoms): 517 to 1,259 s each on 4 vCPUs (AMD EPYC).", "r²SCAN+rVV10 relaxation of the stack in our DFT code, 16 runs (211 atoms): 103 to 193 s each on 16 vCPUs (AMD EPYC, Intel Xeon).", "melt, quench and vibrations of the glass with PET-MAD, on its energy's gradient, 6 runs (120 atoms): 5,559 to 5,728 s each on 4 vCPUs (AMD EPYC).", "r²SCAN relaxation of the glass in our DFT code, 6 runs (120 atoms): 136 to 316 s each on 16 vCPUs (AMD EPYC, Intel Xeon).", "levels of the glass in our DFT code, once with HSE06 and twice with dielectric-dependent PBE0, 6 runs (120 atoms): 265 to 451 s each on 16 vCPUs (AMD EPYC, Intel Xeon)."]}